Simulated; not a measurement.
{"formula": "Sr3Sb2Te2S4", "space_group": "R-3m", "property": "relaxed structure and formation energy", "method": {"name": "r²SCAN+rVV10", "program": "dft", "known_error": "On layered crystals in our tests, it missed measured formation enthalpies by 0.08 eV per atom and volumes by 1.9% on average. Its competing phases and elements may have used any of our builds. Put on one zero, their energies agreed within 0.13 meV per atom in nine of ten, but about one magnetic run in fifty ended in another state."}, "notes": ["A learned potential took the relaxation's first steps, and DFT finished it. No distortion of lower symmetry was looked for, except any that an order of spins or orbitals brings, so the crystal may be unstable against one.", "The values with spin–orbit coupling rest on a further run, with no atom moved. All the others leave it out.", "The hull is built from a list of measured and predicted phases of these elements, in the same method. Most of those were relaxed by a learned potential and then loosely by DFT, which in a few left the potential's cell as it was.", "A label such as Sr1 counts that element's sites, in the structure's order.", "Our list of phases has no other structure of this formula, so none was compared.", "Without spin–orbit coupling, a narrow gap in r²SCAN+rVV10 of a compound of Sb, Te, Hg or Tl can be too wide as well as too narrow.", "With spin–orbit coupling a gap in r²SCAN+rVV10 is usually too narrow, so it needn't be nearer the real one than the gap without."], "structure": {"cell": {"a": 4.218, "c": 61.342}, "sites": [["Sr", "3a", 0, 0, 0], ["Sr", "6c", 0, 0, 0.2763], ["Sb", "6c", 0, 0, 0.4463], ["Te", "6c", 0, 0, 0.1925], ["S", "6c", 0, 0, 0.0849], ["S", "6c", 0, 0, 0.3618]], "relaxed_in": "r²SCAN+rVV10", "before_relaxation": {"source": "a calculated one, made by putting other elements into a structure from the Materials Project or the Crystallography Open Database and relaxing it with the learned potential PET-OMat", "space_group": "R-3m", "cell": {"a": 4.274, "c": 61.693}, "sites": [["Sr", "3a", 0, 0, 0], ["Sr", "6c", 0, 0, 0.2766], ["Sb", "6c", 0, 0, 0.4456], ["Te", "6c", 0, 0, 0.1935], ["S", "6c", 0, 0, 0.0847], ["S", "6c", 0, 0, 0.3617]]}}, "values": {"formation_energy_eV_per_atom": -1.418, "energy_above_hull_meV_per_atom": 35, "cohesive_energy_eV_per_atom": 4.03, "band_gap_eV": 1.02, "gap_is_direct": true, "least_direct_gap_eV": 1.02, "density_g_per_cm3": 4.69, "volume_Å3_per_atom": 28.64, "magnetic_order": "none", "formation_energy_with_spin_orbit_eV_per_atom": -1.413, "band_gap_with_spin_orbit_eV": 0.82, "least_direct_gap_with_spin_orbit_eV": 0.82, "dimensions_of_bonding": 2, "is_polar": false, "nearest_neighbours_Å": {"Sb–Te": 2.98, "Sr–S": 2.98}, "neighbours": {"Sr1": "6 S at 3.00 Å [SrS₆ octahedron]", "Sr2": "6 S (3 at 2.98 and 3 at 3.00 Å) [SrS₆ octahedron]", "Sb": "3 Te at 2.98 Å and 3 S at 2.98 Å", "Te": "3 Sb at 2.98 Å", "S1": "3 Sr at 2.98 Å and 3 Sb at 2.98 Å", "S2": "6 Sr at 3.00 Å"}, "lowest_mixture_of_other_formulas": [{"formula": "SrS", "space_group": "Fm-3m", "share_of_atoms": 0.455, "formation_energy_eV_per_atom": -2.489, "structure_is_from": "the Materials Project"}, {"formula": "Sb2Te3", "space_group": "R-3m", "share_of_atoms": 0.303, "formation_energy_eV_per_atom": -0.128, "structure_is_from": "the Materials Project"}, {"formula": "Sr3Sb4S9", "space_group": "Pna2_1", "share_of_atoms": 0.242, "formation_energy_eV_per_atom": -1.166, "structure_is_from": "the Materials Project"}], "energy_above_that_mixture_meV_per_atom": 35}, "notes_on_the_results": {"notes": ["Through its 6 S, Sr1 shares edges with 12 Sr, and corners with 6 Sr (Sr–S–Sr 180°). Through its 6 S, Sr2 shares edges with 9 Sr and 3 Sb, and corners with 3 Sr (Sr–S–Sr 180°) and 3 Sb. Through its 3 Te and 3 S, Sb shares edges with 3 Sr and 6 Sb, and corners with 3 Sr.", "The strongest bonds, judged by their lengths, form layers, and the shortest contact between those is Te–Te at 4.00 Å.", "The formation energy is relative to fcc Sr (ferromagnetic in r²SCAN+rVV10, unlike the real metal; the moments lower that metal by about 8 meV per Sr atom), rhombohedral Sb, trigonal Te and orthorhombic S₈.", "No moments survive from a start with parallel spins.", "The band gap is direct, at Γ."]}, "run_times": {"relaxation_and_ground_state": ["r²SCAN+rVV10 single point, 2 runs (11 atoms): 5 s (25 k-points) and 15 s (49 k-points, spin-polarised) on 4 vCPUs.", "r²SCAN+rVV10 relaxation (11 atoms, 49 k-points, 6 steps): 18 s on 4 vCPUs (Intel Xeon Platinum 8488C).", "r²SCAN+rVV10 relaxation (11 atoms, 169 k-points, 2 steps): 3 s on one H100 GPU.", "r²SCAN+rVV10 single point with band energies, 2 runs (11 atoms, 49 k-points): 7 s (bands at 3 k-points) and 14 s (bands at 28 k-points) on 4 vCPUs (Intel Xeon 6975P-C).", "r²SCAN+rVV10+SOC single point with band energies (11 atoms, 25 k-points, bands at 7 k-points): 22 s on 4 vCPUs (Intel Xeon Platinum 8259CL).", "r²SCAN+rVV10+SOC single point with band energies (11 atoms, 25 k-points, with a search for the band edges over many further k-points): 9 s on 16 vCPUs (AMD EPYC).", "Together these used 7.8 vCPU-minutes and 3 s of an H100."]}}